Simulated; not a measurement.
{"formula": "SrCaSn", "space_group": "Pnma", "property": "phonon spectrum", "method": {"name": "harmonic phonons by finite displacements in r²SCAN", "program": "The DFT code for the forces and phonopy 4.13 for the interpolation, with our own scripts for the force constants and sums", "known_error": "In our tests of r²SCAN on insulators without moments, the highest optical frequency at Γ, without any longitudinal shift, was typically 1.3% from the measured one (91 crystals) and the entropy at 298 K 1.2% (62), with nine in ten within about 6 and 4%, but one soft polar mode was 30% too low."}, "notes": ["The force constants are from frozen waves at 10 distinct wavevectors, on a superlattice that is at least 16 Å across.", "The LO–TO splitting is from Born charges and ε∞ found by perturbation theory with r²SCAN.", "The optical frequencies at Γ are without the shift of the longitudinal modes.", "The sums over the modes are given whether or not the crystal survives to each temperature, and leave out anharmonicity and thermal expansion.", "An instability between the calculated wavevectors could be missed, as could a weak one to a uniform strain.", "The Debye temperature is that of a Debye spectrum with the same mean frequency, and can lie far from the usual one, which rests on the sound waves.", "The dispersion's lines are in the reciprocal axes of the conventional cell, and run from Γ up to the wave that doubles the primitive cell. A point with * is interpolated, which is least sure for the lowest branches, and can make a real mode imaginary. At ζ = 0 the longitudinal modes have their shift for that direction.", "Wavevectors q are in the reciprocal axes of the conventional cell.", "The values leave out spin–orbit coupling."], "structure": {"cell": {"a": 8.455, "b": 5.17, "c": 9.609}, "sites": [["Sr", "4c", 0.0211, 0.25, 0.1821], ["Ca", "4c", 0.1488, 0.25, 0.5714], ["Sn", "4c", 0.2652, 0.25, 0.8916]], "relaxed_in": "r²SCAN", "starting_structure": "a measured one from the Crystallography Open Database"}, "values": {"has_imaginary_modes": false, "highest_frequency_cm-1": 196, "optical_frequencies_at_gamma_cm-1": [64, 64, 69, 70, 77, 78, 79, 81, 86, 87, 87, 89, 93, 94, 94, 95, 96, 99, 109, 112, 117, 148, 153, 159, 163, 173, 174, 176, 180, 181, 182, 189, 189], "highest_longitudinal_frequency_at_gamma_cm-1": 192, "frequencies_at_zone_boundary_cm-1": {"q = (0, 0, 1/2)": [38, 38, 41, 41, 63, 63, 78, 78, 82, 82, 85, 85, 86, 86, 90, 90, 91, 91, 95, 95, 104, 104, 119, 119, 150, 150, 157, 157, 173, 173, 182, 182, 186, 186, 191, 191], "q = (1/2, 0, 0)": [38, 38, 49, 49, 61, 61, 73, 73, 74, 74, 82, 82, 83, 83, 87, 87, 92, 92, 97, 97, 112, 112, 117, 117, 156, 156, 162, 162, 174, 174, 179, 179, 185, 185, 190, 190], "q = (1/2, 0, 1/2)": [49, 49, 59, 59, 61, 61, 61, 61, 80, 80, 87, 87, 88, 88, 90, 90, 91, 91, 94, 94, 101, 101, 114, 114, 152, 152, 159, 159, 174, 174, 184, 184, 187, 187, 189, 189], "q = (1/2, 1/2, 0)": [54, 54, 54, 54, 72, 72, 72, 72, 78, 78, 78, 78, 91, 91, 91, 91, 98, 98, 98, 98, 107, 107, 107, 107, 148, 148, 148, 148, 176, 176, 176, 176, 193, 193, 193, 193], "q = (1/2, 1/2, 1/2)": [60, 60, 60, 60, 70, 70, 70, 70, 76, 76, 76, 76, 85, 85, 85, 85, 99, 99, 99, 99, 110, 110, 110, 110, 148, 148, 148, 148, 175, 175, 175, 175, 195, 195, 195, 195], "q = (0, 1/2, 1/2)": [62, 62, 64, 64, 67, 67, 70, 70, 73, 73, 85, 85, 88, 88, 92, 92, 97, 97, 98, 98, 101, 101, 111, 111, 148, 148, 151, 151, 174, 174, 180, 180, 185, 185, 195, 195], "q = (0, 1/2, 0)": [64, 64, 67, 67, 69, 69, 69, 69, 78, 78, 81, 81, 84, 84, 86, 86, 97, 97, 99, 99, 109, 109, 110, 110, 146, 146, 152, 152, 176, 176, 179, 179, 188, 188, 188, 188]}, "dispersion_cm-1": {"(ζ, 0, 0)": {"ζ = 0": [0, 0, 0, 64, 64, 69, 71, 77, 78, 79, 81, 86, 87, 87, 89, 93, 94, 94, 95, 99, 106, 112, 117, 118, 153, 159, 161, 163, 173, 174, 176, 180, 182, 182, 189, 189], "ζ = 1/4*": [22, 26, 34, 55, 65, 66, 68, 72, 77, 80, 83, 84, 84, 88, 89, 90, 91, 93, 94, 102, 110, 110, 117, 118, 152, 160, 162, 162, 173, 174, 177, 180, 182, 186, 188, 190], "ζ = 1/2": [38, 38, 49, 49, 61, 61, 73, 73, 74, 74, 82, 82, 83, 83, 87, 87, 92, 92, 97, 97, 112, 112, 117, 117, 156, 156, 162, 162, 174, 174, 179, 179, 185, 185, 190, 190]}, "(0, ζ, 0)": {"ζ = 0": [0, 0, 0, 64, 64, 69, 70, 77, 78, 79, 81, 86, 87, 87, 89, 94, 94, 95, 96, 99, 109, 112, 115, 117, 148, 153, 159, 163, 174, 176, 180, 181, 182, 186, 189, 189], "ζ = 1/4*": [40, 41, 55, 64, 68, 68, 72, 74, 78, 79, 82, 84, 87, 89, 91, 92, 94, 95, 96, 100, 110, 110, 110, 113, 148, 150, 154, 155, 175, 176, 177, 179, 185, 188, 188, 189], "ζ = 1/2": [64, 64, 67, 67, 69, 69, 69, 69, 78, 78, 81, 81, 84, 84, 86, 86, 97, 97, 99, 99, 109, 109, 110, 110, 146, 146, 152, 152, 176, 176, 179, 179, 188, 188, 188, 188]}, "(0, 0, ζ)": {"ζ = 0": [0, 0, 0, 64, 64, 70, 70, 77, 78, 79, 81, 86, 87, 87, 89, 93, 94, 95, 96, 99, 103, 109, 117, 123, 148, 153, 161, 163, 173, 174, 176, 181, 182, 189, 189, 192], "ζ = 1/4*": [20, 21, 32, 57, 58, 71, 75, 77, 81, 81, 84, 87, 87, 87, 89, 91, 93, 93, 95, 96, 103, 107, 117, 121, 148, 154, 156, 161, 173, 173, 179, 181, 183, 188, 190, 191], "ζ = 1/2": [38, 38, 41, 41, 63, 63, 78, 78, 82, 82, 85, 85, 86, 86, 90, 90, 91, 91, 95, 95, 104, 104, 119, 119, 150, 150, 157, 157, 173, 173, 182, 182, 186, 186, 191, 191]}}, "density_of_states": {"bin_width_cm-1": 10, "percent_of_modes": [0, 0, 1, 1, 2, 5, 8, 11, 14, 11, 10, 4, 0, 0, 4, 7, 0, 9, 8, 5]}, "mean_frequency_cm-1": 113, "mean_frequency_by_element_cm-1": {"Sr": 88, "Ca": 159, "Sn": 91}, "debye_temperature_of_the_mean_frequency_K": 216, "widest_gap_cm-1": 23, "branch_groups": [{"branches": 24, "range_cm-1": [0, 123], "kinetic_energy_percent": {"Sr": 47, "Sn": 46}}, {"branches": 4, "range_cm-1": [146, 163], "kinetic_energy_percent": {"Ca": 84}}, {"branches": 8, "range_cm-1": [173, 196], "kinetic_energy_percent": {"Ca": 86}}], "zero_point_energy_meV_per_atom": 20.9, "vibrational_free_energy_meV_per_atom": {"50 K": 20, "100 K": 13, "200 K": -14, "298 K": -53, "600 K": -217, "1000 K": -494}, "vibrational_entropy_J_per_K_mol_atoms": {"50 K": 6.8, "100 K": 18.0, "200 K": 33.2, "298 K": 42.8, "600 K": 60.0, "1000 K": 72.6}, "isochoric_heat_capacity_J_per_K_mol_atoms": {"50 K": 12.1, "100 K": 19.8, "200 K": 23.4, "298 K": 24.2, "600 K": 24.8, "1000 K": 24.9}, "isochoric_specific_heat_at_298_K_J_per_g_K": 0.295, "mean_on_site_force_constant_N_per_m": {"Sr": 44, "Ca": 63, "Sn": 65}, "rms_displacement_along_one_axis_at_298_K_Å": {"Sr": 0.122, "Ca": 0.113, "Sn": 0.107}, "rms_displacement_along_one_axis_at_0_K_Å": {"Sr": 0.049, "Ca": 0.055, "Sn": 0.042}, "rms_displacement_by_axis_at_298_K_Å": {"Sr": {"a": 0.118, "b": 0.127, "c": 0.122}, "Ca": {"a": 0.122, "b": 0.107, "c": 0.11}, "Sn": {"a": 0.111, "b": 0.102, "c": 0.107}}}, "ground_state": {"method": "r²SCAN", "program": "dft", "energy_above_hull_meV_per_atom": 0, "magnetic_order": "none"}, "notes_on_the_results": {"notes": ["The zone's boundary is listed only where a wave doubles the cell. The softest mode there has 51% of its kinetic energy on Sn, 35% on Sr and 15% on Ca, and moves the atoms mostly along a.", "The remaining notes are on the crystal's structure and ground state.", "At its size, the gap in r²SCAN is typically 20 to 40% too narrow, by our tests, and can be under half the real one."]}, "run_times": {"this_property": ["r²SCAN single point (12 atoms, 192 k-points): 42 s on 4 vCPUs (AMD EPYC).", "r²SCAN single point, 50 runs: from 33 s (12 atoms, 192 k-points) to 2.2 min (24 atoms, 96 k-points) on 16 vCPUs (AMD EPYC), summing to 58 min.", "r²SCAN single point, 18 runs (48 atoms, 48 k-points): 2.1 to 3.0 min each on 16 vCPUs (AMD EPYC), summing to 44 min.", "r²SCAN DFPT permittivity and Born charges with their ground state (12 atoms, 90 k-points, further k-points of its own for the field's response): 88 s on 16 vCPUs (AMD EPYC).", "phonopy, phonon spectrum and thermal properties from given force constants (12 atoms): 4 s on 4 vCPUs (AMD EPYC).", "phonopy, phonon density of states from given force constants (12 atoms): 2 s on 4 vCPUs (AMD EPYC).", "phonopy, phonon dispersion from given force constants (12 atoms): 3 s on 4 vCPUs (AMD EPYC).", "Together these used 28 vCPU-hours."]}}